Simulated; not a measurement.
{"formula": "Li2CaMoF8", "space_group": "I-4", "property": "effective masses", "method": {"name": "r²SCAN+U without spin–orbit coupling or phonons, as the bare bands' conductivity masses, averaged over each edge's carriers at 300 K", "program": "The DFT code and BoltzTraP2 26.3.1"}, "notes": ["A carrier's mass is the harmonic mean over directions.", "The distance to the next band is the least at one k-point, among the states within 0.1 eV of the edge.", "A density-of-states mass is that of one band with both spins which would hold as many carriers.", "The moments are held in their order, which a real crystal may have lost at 300 K. Another order, even of nearly the same energy, can halve or double a heavy mass.", "Values are capped at 50 mₑ. A heavier mass is only rough, and the interpolation's noise can make it far too light.", "These masses can depend strongly on the U, and with the same U two codes differed by a quarter in one of our tests. Real carriers in such a crystal may hop as small polarons, which are left out.", "Coordinates of k are in the reciprocal axes of the conventional cell.", "The remaining notes are on the crystal's structure and ground state.", "The gap in r²SCAN+U may be too narrow, but a U on Mo or W can also open a gap in a crystal that is really a metal.", "r²SCAN+U can choose the wrong magnetic order, or give one to a crystal that really has none."], "caution": "Some of these results are doubtful; see the notes after them.", "values": {"electron_mass_mₑ": 9.0, "electron_masses_by_direction_mₑ": {"in the ab plane": 6.1, "along c": "over 50"}, "electron_density_of_states_mass_mₑ": 12, "effective_density_of_conduction_states_at_300_K_per_cm3": 9.9e+20, "conduction_bottom_at": "zone-boundary point k = (0.5, 0, 0.5)", "distance_to_the_next_conduction_band_of_its_spin_eV": 0.05, "distance_to_the_conduction_bottom_of_the_other_spin_eV": 0.2, "hole_mass_mₑ": 7.3, "hole_masses_by_direction_mₑ": {"in the ab plane": 5.3, "along c": 30}, "hole_density_of_states_mass_mₑ": 4.4, "effective_density_of_valence_states_at_300_K_per_cm3": 2.3e+20, "valence_top_at": "Γ", "distance_to_the_next_valence_band_of_its_spin_eV": 0.75, "distance_to_the_valence_top_of_the_other_spin_eV": 2.46}, "structure": {"cell": {"a": 5.05, "c": 10.415}, "sites": [["Li", "2a", 0, 0, 0], ["Li", "2c", 0, 0.5, 0.25], ["Ca", "2b", 0, 0, 0.5], ["Mo", "2d", 0, 0.5, 0.75], ["F", "8g", 0.1688, 0.269, 0.8974], ["F", "8g", 0.2046, 0.777, 0.334]], "relaxed_in": "r²SCAN+U (U = 2.7 eV on Mo)", "starting_structure": "a calculated one from the Alexandria database"}, "ground_state": {"method": "r²SCAN+U", "program": "dft", "energy_above_hull_meV_per_atom": 31, "magnetic_order": "ferromagnetic", "kind_of_order_is_decided_in_this_method": false}, "notes_on_the_results": {"notes": ["Electrons, whose edge lies at the zone-boundary point k = (0.5, 0, 0.5): 6.07 mₑ in the ab plane and 180 along c, with a harmonic mean of 8.95. Their density-of-states mass, that of one band with both spins which would hold as many carriers as all their valleys do, is 11.6 mₑ. At the edge's own wavevector, the next band of its spin lies 0.20 eV higher. Among the states within 0.1 eV of the edge, that vertical distance falls to about 0.05 eV. The other spin's edge lies about 0.20 eV higher.", "HSE06 puts the conduction bottom at zone-boundary point k = (0, 0, 1), so the electrons' masses may differ from these.", "The remaining notes are on the crystal's structure and ground state.", "The magnetic order is undecided, since the lowest states are too close to rank with confidence.", "The gap depends on the order: in r²SCAN+U and on the same k-points, another state, with opposed spins and no net moment, has a gap that is 0.23 eV wider."], "on_the_method": {"known_error": "We have no test on magnets or on bands as narrow as its electrons' and holes', whose masses depend strongly on the functional and the U, and whose real carriers often hop as small polarons."}}, "run_times": {"this_property": ["r²SCAN+U single point with band energies, 4 runs (12 atoms, 288 k-points, spin-polarised): from 17 s (bands at 67 k-points) to 41 s (bands at 299 k-points) on 16 vCPUs (Intel Xeon), summing to 2.2 min.", "BoltzTraP2, band interpolation and Boltzmann transport (12 atoms, 5 bands, 326 irreducible k-points): 5 s on 4 vCPUs (Intel Xeon).", "Together these used 36 vCPU-minutes."]}}